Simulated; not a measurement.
{"formula": "AgNbO3", "space_group": "Cmcm", "property": "Seebeck coefficient against doping and temperature", "of": {"carriers": "holes"}, "method": {"name": "Boltzmann equation at a constant relaxation time, on r²SCAN's bands with spin–orbit coupling", "program": "The DFT code and BoltzTraP2 26.3.1"}, "notes": ["BoltzTraP2 interpolated the bands from 346 k-points that symmetry leaves distinct, and misses further points near the edges by about 2 meV.", "Each mass is that of one parabolic band with as many holes and the same conductivity or Seebeck coefficient.", "The values without an axis are for grains of all orientations side by side.", "While one sign of carrier conducts, the coefficient depends on how the relaxation time changes with energy, and not on its length. The second set of values has scattering in proportion to the density of states, which in doped crystals missed measurements by more, nearly always falling short, and sometimes had the wrong sign.", "Doping only moves the Fermi level in the static crystal's bands, which is crude at 10²¹ per cm³. Phonon drag and polarons are left out, and whether the crystal can be so doped or so heated isn't calculated.", "The remaining notes are on the crystal's structure and ground state.", "A real form can lie above another if it is made at high pressure or temperature. DFT can also misrank two forms, as r²SCAN puts rutile above anatase, and hcp Co above bcc.", "r²SCAN puts Cu's and Ag's filled d levels too high, so such a compound's gap is typically 0.8 to 1.5 eV too narrow, and can close."], "caution": "Some of these results are doubtful; see the notes after them.", "values": {"net_doping_per_cm3": [1e+18, 1e+19, 1e+20, 1e+21], "seebeck_coefficient_microvolt_per_K": {"300 K": [594, 400, 236, 145], "600 K": [798, 600, 405, 229], "900 K": [649, 664, 469, 276]}, "seebeck_coefficient_with_scattering_by_density_of_states_microvolt_per_K": {"300 K": [460, 265, 92, -15], "600 K": [638, 440, 245, 73], "900 K": [180, 524, 335, 146]}, "seebeck_coefficient_by_axis_microvolt_per_K": {"a": {"300 K": [595, 400, 228, 116], "600 K": [774, 576, 381, 204], "900 K": [645, 651, 456, 264]}, "b": {"300 K": [576, 382, 217, 122], "600 K": [773, 575, 380, 206], "900 K": [557, 648, 454, 262]}, "c": {"300 K": [611, 418, 260, 179], "600 K": [826, 628, 433, 253], "900 K": [702, 679, 483, 288]}}, "conductivity_over_relaxation_time_1e18_per_ohm_m_s": {"300 K": [0.016, 0.16, 1.4, 8.5], "600 K": [0.0064, 0.064, 0.63, 5.4], "900 K": [0.0046, 0.04, 0.4, 3.7]}, "conductivity_over_relaxation_time_by_axis_1e18_per_ohm_m_s": {"a": {"300 K": [0.013, 0.13, 1.2, 6.7], "600 K": [0.0047, 0.047, 0.46, 3.7], "900 K": [0.003, 0.027, 0.27, 2.4]}, "b": {"300 K": [0.017, 0.17, 1.4, 7.6], "600 K": [0.0056, 0.056, 0.54, 4.4], "900 K": [0.0038, 0.032, 0.32, 2.9]}, "c": {"300 K": [0.017, 0.17, 1.5, 11], "600 K": [0.0089, 0.089, 0.88, 8.0], "900 K": [0.0069, 0.062, 0.61, 5.9]}}, "undoped_seebeck_coefficient_microvolt_per_K": {"900 K": -764}, "undoped_seebeck_coefficient_with_scattering_by_density_of_states_microvolt_per_K": {"900 K": -768}, "undoped_seebeck_coefficient_by_axis_microvolt_per_K": {"a": {"900 K": -800}, "b": {"900 K": -794}, "c": {"900 K": -719}}, "undoped_conductivity_over_relaxation_time_1e18_per_ohm_m_s": {"900 K": 0.0055}, "undoped_conductivity_over_relaxation_time_by_axis_1e18_per_ohm_m_s": {"a": {"900 K": 0.0034}, "b": {"900 K": 0.0061}, "c": {"900 K": 0.0068}}, "undoped_carriers_of_each_sign_per_cm3": {"900 K": 9.9e+16}, "fermi_level_below_the_valence_band_top_eV": {"300 K": [-0.1, -0.04, 0.02, 0.1], "600 K": [-0.32, -0.21, -0.09, 0.04], "900 K": [-0.58, -0.4, -0.22, -0.04]}, "conductivity_mass_in_electron_masses": {"300 K": [1.8, 1.8, 2.1, 3.3], "600 K": [4.4, 4.4, 4.5, 5.3], "900 K": [7.0, 7.0, 7.1, 7.6]}, "seebeck_mass_in_electron_masses": {"300 K": [2.2, 2.2, 2.8, 5.8], "600 K": [5.3, 5.3, 5.4, 6.1], "900 K": [5.9, 5.9, 5.9, 6.0]}, "highest_power_factor_over_relaxation_time_1e10_W_per_m_K2_s": {"300 K": 18, "600 K": 28, "900 K": 28}, "doping_at_that_power_factor_per_cm3": {"300 K": 1e+21, "600 K": 1e+21, "900 K": 1e+21}, "seebeck_coefficient_at_that_power_factor_microvolt_per_K": {"300 K": 145, "600 K": 229, "900 K": 276}, "gap_of_these_bands_eV": 1.35}, "structure": {"cell": {"a": 7.806, "b": 7.87, "c": 7.886}, "sites": [["Ag", "4c", 0, 0.0041, 0.25], ["Ag", "4c", 0, 0.5061, 0.25], ["Nb", "8d", 0.25, 0.25, 0], ["O", "8e", 0.209, 0, 0], ["O", "8f", 0, 0.2889, 0.0343], ["O", "8g", 0.2154, 0.7436, 0.25]], "relaxed_in": "r²SCAN", "starting_structure": "a calculated one from the Materials Project"}, "ground_state": {"method": "r²SCAN", "program": "dft", "energy_above_hull_meV_per_atom": 25, "magnetic_order": "none"}, "notes_on_the_results": {"notes": ["The undoped crystal's own electrons and holes change the coefficient by 10 μV/K or more up to 10¹⁸ per cm³ at 900 K, and the second set's often at heavier doping and lower temperature too. Those values hang on the gap, and on giving electrons and holes the same relaxation time. r²SCAN usually makes a gap too narrow. HSE06 gives these bands a gap of 2.36 eV.", "The bands have a gap of 1.35 eV, against a gap of 1.41 eV without spin–orbit coupling.", "Within 0.3 eV of their top, the valence bands have maxima at the zone-boundary point k = (0, 1, 0) (one valley), at the zone-boundary point k = (0, 1, 0) (one valley, 0.05 eV lower), at the zone-boundary point k = (0.5, 0.5, 0.5) (2 valleys, shared by 2 bands, 0.14 eV lower), at the zone-boundary point k = (0, 1, 0) (one valley, 0.18 eV lower) and further off at other points. Here k is in the reciprocal axes of the conventional cell. Valleys with a barrier of under 15 meV between them count as one.", "The undoped values hang on the gap, and the coefficient above all on the assumption that electrons and holes have the same relaxation time. At 900 K they hold only for a perfect crystal, since a real one's defects can outnumber so few carriers. At 300 and 600 K the gap is too wide for the sums to give them.", "The highest power factor is sought among the dopings of 10¹⁷ to 10²¹ per cm³ that give the coefficient the carriers' own sign, and leave the Fermi level within 0.5 eV of the gap. At 300, 600 and 900 K it is still rising at one of those limits.", "The remaining notes are on the crystal's structure and ground state.", "The crystal lies 25 meV per atom above another structure of this formula, one built by analogy in space group C2/m.", "Another structure of this formula, a measured one (COD 1100916) in space group Pbcm, lies 9 meV per atom below the crystal."], "on_the_method": {"known_error": "In our only tests with gaps over 1 eV in r²SCAN, on three oxides and TiCoSb, whose gaps reach 2.2 eV, it fell short of all 14 measured coefficients, typically by a third."}}, "run_times": {"this_property": ["r²SCAN+SOC single point with band energies, 3 runs (20 atoms, 32 k-points): from 24 s (bands at 36 k-points) to 73 s (bands at 178 k-points) on 16 vCPUs (AMD EPYC), summing to 2.8 min.", "BoltzTraP2, band interpolation and Boltzmann transport (20 atoms, 18 bands, 346 irreducible k-points): 9 s on 4 vCPUs (AMD EPYC).", "BoltzTraP2, band interpolation and search for valleys (20 atoms, 18 bands, 346 irreducible k-points): 4 s on 4 vCPUs (AMD EPYC).", "Together these used 46 vCPU-minutes."]}}